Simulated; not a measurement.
{"material": "amorphous SiO₂/largely crystalline HfO₂ with an oxide layer of 50% Be and 50% Ga", "family": "dipole layers between amorphous silica and largely crystalline hafnia", "design": {"dopant": "Be", "codopant": "Ga", "share": 50}, "added_cations_1e14_per_cm2": {"Be": 3.63, "Ga": 3.63}, "method": "Learned potentials made this structure. NEP89 quenched the two films, and PET-MAD relaxed them, and then, with every mass set to 25 u, melted the middle of the stack at 5000 K, held it at 3200 K for 4.5 ps, cooled it to 1400 K in 9 ps and then to 100 K, and relaxed it. r²SCAN at 500 eV (PAW, Γ point, dipole correction) then relaxed it for up to 12 steps, towards 0.12 eV/Å. Atoms tagged 0 stayed where the potentials put them, and those tagged 2 moved as one body. The undoped stacks' and crystalline oxides' values were calculated beforehand in the DFT code, with the same PAW files. A threshold shift is the vacuum step of a blank, which is the same stack with a layer of HfO₂, less this stack's.", "check_against_measurements": "This method missed its check: for six elements, differences between mean shifts were 0.32 V off, where 0.25 was allowed and predicting no change gives 0.44. That supports a large change's direction, and not its size. The other quantities are unchecked. No measured shift was compared for Be. No measured shift was compared for Ga.", "limits": "There is no silicon channel, gate metal or fixed charge, and the layer was put at the interface by hand. The potentials have no explicit long-range electrostatics. PET-MAD's energies favour large dipoles more than r²SCAN's do, so it probably exaggerates differences between layers. The slab's free faces can set its gap. The melt's height is fixed by an assumed volume for each oxide, which the added thickness mostly repeats.", "note": "This is one small glass. Its step scatters from glass to glass by 0.6 to 1.2 V, depending on the layer, so only the mean of many is a prediction. A state's shares are as the DFT code divides it among the atoms, and another division would give other shares.", "zero_of_the_shifts": "The blank only adds HfO₂ to HfO₂, which should shift nothing, yet its vacuum step lies 0.26 ± 0.05 V from that of the stack with no layer, for an unknown cause. So the zero of these shifts is unsure by about that much, and those from the blank were mostly more negative than the measured ones.", "threshold_shift_of_all_cells_V": {"mean": 0.03, "standard_error": 0.076, "cells": 126, "mean_from_the_stack_with_no_layer": 0.293}, "r2SCAN": {"vacuum_step_hafnia_less_silica_eV": -1.379, "slab_gap_eV": 4.372, "highest_filled_state_shares": {"O": 0.94, "Si": 0.02, "Hf": 0.01, "Ga": 0.02, "Be": 0.02}, "lowest_empty_state_shares": {"O": 0.4, "Si": 0.0, "Hf": 0.59, "Ga": 0.0, "Be": 0.0}, "threshold_shift_V": -0.443, "largest_force_left_eV_per_angstrom": 0.074, "dopants": {"Be": {"effective_coordination_number": 3.08, "oxygen_bond_angstrom": 1.57, "share_of_its_oxygens_on_Si": 0.27, "share_of_its_oxygens_on_Hf": 0.55}, "Ga": {"effective_coordination_number": 4.29, "oxygen_bond_angstrom": 1.905, "share_of_its_oxygens_on_Si": 0.4, "share_of_its_oxygens_on_Hf": 0.4}}, "Si_O_Si_bridges": 44, "oxygens_on_one_Si": 8, "O_O_bonds": 0}, "structure_from_the_learned_potentials": {"cell_angstrom": [10.5, 10.5, 28.0], "elements": "O O Si O O O O O O Si Si Si Si O O Si O Si O O O Si Si O O Si O O Si O O O O Si O Si Si O O Si O O O O O O O O Si O O O Si O O O O Si Si Si Si O Si Si O O O O O Si O O Hf O O Hf O Hf Hf O O O Hf Hf O O Hf O Hf O Hf O O O Hf O Hf O O O O O Hf O O O O O O O O O O O O O O O O Hf O O Hf Hf O O O Hf O O Hf Hf O O O Hf O O Hf Hf O Hf Hf Hf Ga Ga O O Be Be O Ga O O O O Ga Be Be O O O", "tags": "110010010100100011101110111010101001111001101001011001010110000100111010212121212121211122222212111112212222111211112111111211222211222212212122111111111111111111", "positions_angstrom": [[0.431, 2.569, 12.369], [4.463, 8.935, 9.789], [0.344, 5.976, 6.144], [9.718, 9.804, 5.332], [4.719, 1.612, 9.933], [4.152, 6.838, 7.83], [7.251, 0.693, 5.216], [9.306, 4.397, 11.229], [0.529, 8.757, 7.451], [6.22, 1.136, 10.441], [0.458, 9.596, 8.823], [3.5, 6.407, 6.403], [5.364, 5.482, 11.441], [6.832, 5.11, 6.694], [0.654, 3.058, 7.875], [5.507, 4.121, 6.562], [6.91, 10.415, 9.674], [9.323, 8.484, 11.076], [7.907, 5.491, 9.11], [6.113, 8.684, 7.836], [1.82, 2.297, 10.173], [5.331, 3.104, 9.576], [8.338, 5.555, 10.676], [4.323, 5.068, 5.947], [0.279, 8.662, 11.995], [1.756, 9.305, 11.445], [4.693, 5.59, 12.884], [5.189, 3.599, 8.07], [0.558, 2.081, 9.177], [5.562, 2.706, 5.69], [8.113, 9.116, 11.833], [8.28, 10.356, 7.42], [7.636, 0.295, 14.123], [6.818, 10.139, 8.103], [4.544, 0.043, 5.3], [1.844, 1.965, 11.781], [4.569, 5.749, 14.464], [6.259, 0.83, 12.008], [9.625, 9.214, 9.667], [5.759, 1.071, 5.853], [3.595, 9.379, 7.451], [4.773, 6.746, 10.672], [6.861, 2.608, 10.006], [9.48, 6.137, 7.073], [3.132, 2.544, 12.499], [8.721, 3.647, 7.424], [3.735, 7.748, 5.441], [1.664, 9.206, 9.84], [0.486, 8.895, 5.817], [9.721, 2.119, 10.124], [9.204, 6.896, 10.882], [1.92, 6.02, 6.621], [4.563, 8.34, 8.255], [8.309, 2.358, 12.566], [1.916, 9.595, 5.372], [6.977, 5.543, 11.551], [0.292, 7.362, 5.247], [4.542, 8.236, 11.268], [7.062, 1.541, 13.232], [8.717, 0.44, 5.948], [3.476, 9.358, 5.822], [0.119, 4.393, 5.665], [10.071, 3.192, 6.659], [9.518, 2.839, 11.589], [9.642, 1.796, 5.947], [0.574, 0.648, 8.447], [3.02, 8.43, 11.937], [1.795, 0.325, 11.987], [6.002, 6.051, 15.161], [8.234, 5.179, 7.561], [5.547, 8.592, 12.45], [5.866, 0.78, 7.45], [6.657, 5.895, 21.257], [8.758, 8.274, 16.827], [4.908, 7.009, 20.966], [6.847, 7.246, 16.592], [6.656, 4.522, 22.729], [4.956, 4.229, 18.784], [1.41, 3.232, 22.357], [8.401, 5.764, 17.092], [3.159, 4.523, 22.728], [6.691, 0.342, 19.101], [8.408, 8.482, 22.353], [6.678, 1.586, 17.474], [1.411, 9.737, 20.77], [10.172, 8.315, 18.96], [8.315, 4.335, 18.593], [10.071, 3.177, 18.813], [3.157, 5.895, 21.254], [3.157, 9.772, 22.729], [10.158, 0.649, 21.253], [10.158, 4.525, 22.73], [3.158, 2.082, 22.784], [6.658, 7.332, 22.782], [1.498, 9.376, 18.658], [1.409, 4.486, 20.773], [10.191, 6.844, 17.52], [10.098, 5.643, 19.131], [4.08, 4.186, 14.839], [6.643, 3.017, 18.893], [3.68, 9.394, 14.992], [8.406, 4.487, 20.774], [8.408, 3.231, 22.357], [3.212, 8.275, 18.866], [10.158, 2.083, 22.781], [3.157, 7.331, 22.779], [4.908, 1.76, 20.966], [10.158, 7.334, 22.781], [9.166, 8.609, 14.19], [3.36, 6.748, 14.958], [5.079, 0.119, 17.025], [8.406, 9.736, 20.769], [8.26, 0.258, 17.014], [10.198, 0.38, 18.91], [6.776, 8.315, 18.511], [4.846, 7.988, 16.99], [8.407, 7.011, 20.965], [3.125, 5.641, 19.132], [6.6, 5.533, 19.113], [3.2, 1.576, 17.393], [1.396, 7.959, 17.119], [1.396, 2.581, 17.205], [10.073, 1.681, 17.322], [6.658, 0.646, 21.256], [3.273, 0.351, 19.107], [3.214, 3.081, 18.829], [10.157, 9.775, 22.722], [1.409, 8.482, 22.353], [4.908, 9.733, 20.772], [1.409, 1.763, 20.966], [8.464, 9.43, 18.624], [1.394, 4.131, 18.655], [4.909, 4.484, 20.771], [6.659, 2.082, 22.782], [6.658, 9.773, 22.728], [4.908, 8.479, 22.355], [1.336, 5.485, 17.167], [8.408, 1.762, 20.965], [3.158, 0.646, 21.257], [3.09, 6.78, 17.382], [1.408, 7.012, 20.964], [4.969, 9.36, 18.654], [10.157, 5.897, 21.257], [4.909, 3.23, 22.355], [8.936, 9.981, 15.372], [7.12, 9.018, 13.378], [10.454, 0.571, 15.542], [4.838, 4.202, 10.63], [2.889, 8.198, 14.485], [4.658, 4.041, 16.204], [4.993, 2.756, 16.961], [4.076, 2.457, 14.015], [4.529, 5.247, 17.108], [8.33, 2.783, 17.035], [5.934, 2.337, 14.069], [1.424, 8.83, 14.292], [1.968, 10.411, 15.191], [0.069, 8.631, 13.618], [4.984, 9.255, 15.801], [1.92, 10.497, 17.066], [3.048, 1.512, 15.246], [6.493, 8.737, 15.215]]}, "structure_after_r2SCAN": {"cell_angstrom": [10.5, 10.5, 28.0], "elements": "O O Si O O O O O O Si Si Si Si O O Si O Si O O O Si Si O O Si O O Si O O O O Si O Si Si O O Si O O O O O O O O Si O O O Si O O O O Si Si Si Si O Si Si O O O O O Si O O Hf O O Hf O Hf Hf O O O Hf Hf O O Hf O Hf O Hf O O O Hf O Hf O O O O O Hf O O O O O O O O O O O O O O O O Hf O O Hf Hf O O O Hf O O Hf Hf O O O Hf O O Hf Hf O Hf Hf Hf Ga Ga O O Be Be O Ga O O O O Ga Be Be O O O", "tags": "110010010100100011101110111010101001111001101001011001010110000100111010212121212121211122222212111112212222111211112111111211222211222212212122111111111111111111", "positions_angstrom": [[0.48, 2.592, 12.367], [4.476, 8.928, 9.788], [0.344, 5.976, 6.144], [9.718, 9.804, 5.332], [4.741, 1.592, 9.931], [4.152, 6.838, 7.83], [7.251, 0.693, 5.216], [9.305, 4.392, 11.249], [0.529, 8.757, 7.451], [6.246, 1.137, 10.442], [0.458, 9.596, 8.823], [3.5, 6.407, 6.403], [5.346, 5.453, 11.432], [6.832, 5.11, 6.694], [0.654, 3.058, 7.875], [5.507, 4.121, 6.562], [6.928, 10.417, 9.672], [9.329, 8.475, 11.073], [7.917, 5.479, 9.113], [6.113, 8.684, 7.836], [1.845, 2.279, 10.167], [5.333, 3.091, 9.57], [8.326, 5.538, 10.684], [4.323, 5.068, 5.947], [0.299, 8.62, 11.973], [1.762, 9.287, 11.426], [4.664, 5.52, 12.873], [5.189, 3.599, 8.07], [0.578, 2.079, 9.176], [5.562, 2.706, 5.69], [8.14, 9.15, 11.827], [8.28, 10.356, 7.42], [7.688, 0.249, 14.128], [6.818, 10.139, 8.103], [4.544, 0.043, 5.3], [1.87, 1.94, 11.774], [4.602, 5.64, 14.458], [6.301, 0.825, 12.006], [9.633, 9.196, 9.663], [5.759, 1.071, 5.853], [3.595, 9.379, 7.451], [4.773, 6.733, 10.68], [6.868, 2.617, 10.009], [9.48, 6.137, 7.073], [3.179, 2.47, 12.494], [8.721, 3.647, 7.424], [3.735, 7.748, 5.441], [1.673, 9.199, 9.823], [0.486, 8.895, 5.817], [9.752, 2.121, 10.138], [9.169, 6.89, 10.903], [1.92, 6.02, 6.621], [4.563, 8.34, 8.255], [8.366, 2.322, 12.584], [1.916, 9.595, 5.372], [6.958, 5.503, 11.543], [0.292, 7.362, 5.247], [4.554, 8.228, 11.263], [7.119, 1.5, 13.238], [8.717, 0.44, 5.948], [3.476, 9.358, 5.822], [0.119, 4.393, 5.665], [10.071, 3.192, 6.659], [9.557, 2.838, 11.603], [9.642, 1.796, 5.947], [0.574, 0.648, 8.447], [3.033, 8.425, 11.917], [1.763, 0.303, 11.976], [6.055, 5.949, 15.112], [8.234, 5.179, 7.561], [5.575, 8.58, 12.433], [5.866, 0.78, 7.45], [6.765, 5.694, 21.234], [8.868, 8.14, 16.782], [5.016, 6.808, 20.943], [6.937, 7.125, 16.541], [6.763, 4.321, 22.706], [5.062, 4.068, 18.758], [1.517, 3.031, 22.334], [8.476, 5.628, 17.081], [3.266, 4.322, 22.705], [6.795, 0.167, 19.077], [8.516, 8.281, 22.33], [6.772, 1.433, 17.456], [1.518, 9.536, 20.747], [10.258, 8.132, 18.94], [8.415, 4.168, 18.56], [10.166, 3.002, 18.796], [3.264, 5.694, 21.232], [3.265, 9.571, 22.706], [10.266, 0.448, 21.23], [10.266, 4.324, 22.707], [3.266, 1.881, 22.761], [6.766, 7.131, 22.759], [1.589, 9.208, 18.634], [1.517, 4.285, 20.75], [10.283, 6.686, 17.493], [10.202, 5.463, 19.096], [4.134, 4.078, 14.846], [6.743, 2.84, 18.879], [3.714, 9.253, 15.008], [8.514, 4.286, 20.751], [8.516, 3.03, 22.334], [3.309, 8.109, 18.851], [10.266, 1.883, 22.758], [3.265, 7.13, 22.756], [5.016, 1.559, 20.944], [10.266, 7.134, 22.758], [9.197, 8.522, 14.141], [3.392, 6.621, 14.989], [5.16, -0.026, 17.006], [8.514, 9.535, 20.746], [8.355, 0.115, 16.994], [10.291, 0.203, 18.887], [6.877, 8.15, 18.462], [4.936, 7.853, 16.962], [8.515, 6.81, 20.942], [3.231, 5.462, 19.113], [6.7, 5.356, 19.103], [3.302, 1.42, 17.375], [1.491, 7.808, 17.108], [1.49, 2.435, 17.199], [10.175, 1.531, 17.311], [6.765, 0.445, 21.233], [3.377, 0.18, 19.085], [3.324, 2.909, 18.806], [10.265, 9.574, 22.7], [1.517, 8.281, 22.33], [5.015, 9.532, 20.749], [1.517, 1.562, 20.943], [8.564, 9.265, 18.594], [1.496, 3.966, 18.63], [5.017, 4.283, 20.748], [6.766, 1.881, 22.76], [6.766, 9.572, 22.705], [5.016, 8.278, 22.332], [1.44, 5.329, 17.155], [8.515, 1.562, 20.942], [3.265, 0.445, 21.234], [3.186, 6.626, 17.371], [1.515, 6.811, 20.941], [5.064, 9.2, 18.628], [10.265, 5.696, 21.234], [5.017, 3.03, 22.332], [9.011, 9.88, 15.337], [7.149, 8.983, 13.362], [10.542, 0.454, 15.505], [4.813, 4.188, 10.608], [2.902, 8.064, 14.521], [4.775, 3.915, 16.184], [5.1, 2.621, 16.929], [4.121, 2.358, 14.014], [4.65, 5.116, 17.092], [8.428, 2.638, 17.017], [5.984, 2.284, 14.078], [1.451, 8.704, 14.284], [2.016, 10.289, 15.174], [0.105, 8.536, 13.587], [5.042, 9.118, 15.786], [1.988, 10.362, 17.057], [3.116, 1.384, 15.232], [6.552, 8.644, 15.189]]}, "run_times": ["melt and quench of 2 cells with the learned potential PET-MAD, 64 runs (162 atoms): 2,162 to 5,181 s each on 4 vCPUs (AMD EPYC, Intel Xeon).", "r²SCAN relaxation, 127 runs (162 atoms): 99 to 544 s each on 16 vCPUs (AMD EPYC, Intel Xeon).", "HSE06 single point, 4 runs (162 atoms): 390 to 727 s each on 16 vCPUs (AMD EPYC, Intel Xeon)."]}